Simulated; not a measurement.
{"formula": "Tm2Mn3Si5", "space_group": "P4/mnc", "property": "orbital make-up of the electronic states", "method": {"name": "r²SCAN, with Löwdin's projections of the states", "program": "our DFT code", "known_error": "In our tests on 61 crystals, our DFT code and VASP agreed within 0.05 eV on a centre and 1 point on a share nine times in ten, but another choice of orbitals often changes a share by 10 to 60% of itself, and typically moves a centre by 0.1 eV, or by 0.3 for an early metal's d and 0.7 for a metal's p."}, "notes": ["Our DFT code projects the states on free atoms' orbitals, made orthogonal by Löwdin's method, and our own script averages over energy, so counts and shares are approximate.", "A shell's centre is the mean energy of the middle 80% of its filled states, over all its element's atoms, and its marks are the means around their 10% and 90% points. Its count includes its share of the bonds, so a formally empty shell has one too.", "Energies are from the Fermi level, and states are counted down to −12 eV, or −17 for Tm 5d and Si 3p. A shell may have gaps between its marks, so its centre is a mean and needn't be a level. Weight in a distant band can pull a mark far out, and the centre too.", "Densities of states are of both spins, and are converged to about 5%, except beside narrow peaks and in dips. Those at the Fermi level are averaged over about 0.1 eV, so beside a steep edge they take in its tail.", "The rest of the states lies in shells that aren't named, such as most elements' outer s, or in no orbital, as between the atoms. Most metals' empty p shells aren't projected on, so their neighbours' counts and shares take in part of that weight.", "The d shell of Tm is wide enough to take in part of the neighbours' states, so its weight in the filled states and at the Fermi level can be too high.", "The remaining notes are on the crystal's structure and ground state.", "Tm is calculated as trivalent, with its 4f electrons held in the core, so their moment and levels are left out. Its PAW file is pslibrary's, regenerated with an added f projector that was set by agreement with VASP.", "r²SCAN can give a metal moments that are too large, or that the real one lacks, and can choose the wrong order."], "caution": "The crystal's structure or ground state is in some doubt; see the notes after the results.", "structure": {"cell": {"a": 10.527, "c": 5.439}, "sites": [["Tm", "8h", 0.074, 0.24, 0], ["Mn", "4d", 0, 0.5, 0.25], ["Mn", "8h", 0.3613, 0.6181, 0], ["Si", "4e", 0, 0, 0.2252], ["Si", "8g", 0.1757, 0.6757, 0.25], ["Si", "8h", 0.1829, 0.4779, 0]], "relaxed_in": "r²SCAN", "starting_structure": "a calculated one from the Materials Project"}, "values": {"filled_shells": {"Tm 5d": {"electrons_per_atom": 2.4, "centre_eV": -3.25, "lower_mark_eV": -8.4, "upper_mark_eV": -0.7}, "Mn 3d": {"electrons_per_atom": 6.0, "centre_eV": -2.39, "lower_mark_eV": -4.7, "upper_mark_eV": -0.8}, "Si 3p": {"electrons_per_atom": 2.9, "centre_eV": -4.07, "lower_mark_eV": -8.3, "upper_mark_eV": -1.5}}, "states_at_the_fermi_level_per_eV_per_atom": 0.42, "mean_states_per_eV_per_atom_in_ranges_from_the_fermi_level": {"−1.5 to 0 eV": 0.52, "−0.3 to 0 eV": 0.35, "0 to 0.3 eV": 0.5, "0 to 1.5 eV": 0.54}, "shares_at_the_fermi_level_percent": {"Mn 3d": 55, "Tm 5d": 18, "Si 3p": 17, "the rest": 9}, "states_at_the_fermi_level_per_eV_per_atom_of_its_element": {"Tm 5d": 0.39, "Mn 3d": 0.77, "Si 3p": 0.15}}, "ground_state": {"method": "r²SCAN", "program": "our DFT code", "energy_above_hull_meV_per_atom": 0, "magnetic_order_without_4f_moments": "ferrimagnetic", "kind_of_order_is_decided_in_this_method": false}, "notes_on_the_results": {"notes": ["Within 1.5 eV of the Fermi level the density of states, per eV and atom and averaged over about 0.1 eV, is highest (0.88) at the lower end of that range. Within 1.5 eV of the Fermi level it is lowest (0.31) at −0.30 eV.", "The remaining notes are on the crystal's structure and ground state.", "Learned potentials relaxed some other structures of this formula and put them higher, and DFT didn't calculate them, so one may still be lower.", "The magnetic order is undecided, since the lowest states are too close to rank with confidence.", "In its magnetic order, a distortion shifts atoms by up to 0.06 Å, which is averaged out in the structure that is given."]}, "run_times": {"this_property": ["Our DFT code, r²SCAN single point with density of states (40 atoms, 112 k-points, 588-point k-mesh for the density of states, spin-polarised): 6.4 min on 16 vCPUs (AMD EPYC)."]}}